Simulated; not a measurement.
{"formula": "K3LiPu2Se6", "space_group": "C2/m", "property": "refractive index and optical absorption", "method": {"name": "r²SCAN+rVV10 by independent particles, moved to HSE06's gap, without excitons, local fields, phonons or spin–orbit coupling", "program": "dft", "known_error": "We have no test on magnets, and in our tests on 54 other crystals with direct gaps over 1.2 eV, it missed the refractive index measured below the gap by 3% on average."}, "notes": ["Spin–orbit coupling, which is left out, splits a partly filled f shell, and may change the gap and this spectrum markedly.", "The onsets share the error of HSE06's gap. We have no test on such magnets, and in our tests on four magnetic dioxides of actinides HSE06 missed the measured gap by 0.3 eV on average.", "Coordinates of k are in the reciprocal axes of the conventional cell.", "The remaining notes are on the crystal's structure and ground state.", "A partly filled 5f shell has several states in r²SCAN, and a calculation can end in one that is up to 0.1 eV per atom above the lowest, with another gap and another ranking of the magnetic orders.", "r²SCAN puts the filled 5f levels of plutonium too high and the empty ones too low, so the real gap may be much wider than r²SCAN's.", "r²SCAN+rVV10 can choose the wrong magnetic order, or give one to a crystal that really has none."], "caution": "Some of these results are doubtful; see the notes after them.", "structure": {"cell": {"a": 7.343, "b": 12.721, "c": 7.732, "beta": 108.32}, "sites": [["K", "2a", 0, 0, 0], ["K", "4g", 0, 0.3394, 0], ["Li", "2d", 0, 0.5, 0.5], ["Pu", "4h", 0, 0.1673, 0.5], ["Se", "4i", 0.2251, 0, 0.698], ["Se", "8j", 0.2386, 0.3286, 0.702]], "relaxed_in": "r²SCAN+rVV10", "starting_structure": "a calculated one from the Alexandria database"}, "values": {"refractive_index_at_long_wavelengths": 2.61, "electronic_permittivity": 6.79, "refractive_index_at_589_nm": 2.91, "refractive_index_at_589_nm_by_polarisation": {"perpendicular to the ab plane": 2.36, "along b": 3.17, "along a": 3.19}, "birefringence_at_long_wavelengths": 0.591, "birefringence_at_589_nm": 0.828, "abbe_number": null, "onset_of_direct_absorption_at_1_per_μm_eV": 1.44, "onset_above_band_gap_eV": 0.18, "onset_of_direct_absorption_at_10_per_μm_eV": 1.5, "direct_absorption_at_589_nm_per_μm": 16, "efficiency_of_an_ideal_solar_cell_0.5_μm_thick_by_direct_absorption_percent": 28.2}, "ground_state": {"method": "r²SCAN+rVV10", "program": "dft", "energy_above_hull_meV_per_atom": 35, "magnetic_order": "ferromagnetic", "kind_of_order_is_decided_in_this_method": false}, "notes_on_the_results": {"notes": ["Every transition is moved up by 0.96 eV, which makes the least direct gap 1.35 eV, as in HSE06. The band gap in HSE06 is 1.26 eV, and without phonons nothing is absorbed between the two.", "The transition across r²SCAN+rVV10's least direct gap, at the zone-boundary point k = (0.5, 0.5, 0), is forbidden or nearly so: its Kane energy 2|p|²/m is under 0.01 eV. The first transition at that point whose mean Kane energy is 1 eV or more lies 2.90 eV higher.", "Some polarisation reaches 1 per μm at 1.43 eV, and at 1.60 eV all of them do, a spread of 0.16 eV. The first polarisation lies at 4° from a and the last perpendicular to the ab plane, 86° apart.", "Up to 8 eV, the mean ε₂, smoothed by 0.1 eV, has peaks of 6.3 at 1.7 eV, 4.9 at 2.2 eV, 4.8 at 4.5 eV and 4.8 at 5.9 eV.", "Light of 589 nm lies above the direct gap, so the index there is the real part of a complex one, which we haven't tested and which can change fast with the wavelength. The mean index doesn't rise from 656 nm to 486, where it is 2.99 and 2.10, so it has no Abbe number.", "Sunlight (AM1.5G) offers 37.3 mA/cm² above the band gap of 1.26 eV, of which a film 500 nm thick on a mirror, with no reflection at its front, absorbs 32.1 by direct transitions. With only the radiative loss of a perfect absorber with that gap, a film's efficiency would be 28.2%. That is as uncertain as the absorption near the edge.", "The shift exceeds the gap that it corrects, so the strength of the absorption near the edge is uncertain. Where that absorption is strong, the index is uncertain too, even at long wavelengths. In a magnet one shift for all transitions is crude, and those within an ion's own shell, which colour many such crystals, are missing. With Pu, spin–orbit coupling could lower the edge by anything from almost nothing to about 1.2 eV, and no value from this spectrum is corrected for that. If p, d or f levels of Pu form a band edge, spin–orbit coupling mixes them, which can brighten a weak or forbidden transition, though not one that parity forbids, and can shrink the spread between polarisations. r²SCAN+rVV10 misplaces the f levels of Pu, so the transitions from or to them are unreliable.", "The remaining notes are on the crystal's structure and ground state.", "The ground state's moments on plutonium are the spins alone, without the orbital moments that spin–orbit coupling brings. The real moments on plutonium, and their order, may be quite different, or they may vanish.", "The magnetic order is undecided, since the states that were compared may fill their orbitals differently."]}, "run_times": {"this_property": ["HSE06 single point with band energies, 2 runs (12 atoms, 3×3×3 k-mesh, bands at 5 k-points, spin-polarised): 13 to 17 min each on 16 vCPUs (Intel Xeon).", "PBEsol+U single point, 3 runs (12 atoms, 8 k-points, spin-polarised): 12 s to 3.3 min each on 4 vCPUs (Intel Xeon), summing to 4.4 min.", "PBEsol+U search for the lowest filling of the orbitals (12 atoms, 8 k-points, spin-polarised, light settings): 5.1 min on 4 vCPUs (Intel Xeon).", "r²SCAN+rVV10 single point with independent-particle optics, 2 runs (12 atoms, 5×5×5 k-mesh, spin-polarised): 75 s (1 k-point for the optics, 40 empty bands) and 18 min (85 empty bands, k·p interpolation between the k-points) on 16 vCPUs (Intel Xeon).", "Together these used 14 vCPU-hours."]}}